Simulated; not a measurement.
{"material": "amorphous Si₁O₀.₈N₀.₈ on InAs", "family": "amorphous insulators on silicon, germanium and other cubic channels", "design": {"channel": "InAs", "host": "Si", "guest": null, "share": 0.4, "nitrogen": 0.5}, "what": "one periodic stack of amorphous Si₁O₀.₈N₀.₈ and InAs(001), with two interfaces", "formula": "In48As40N62O63Si72", "method": "A stack is periodic, with two abrupt interfaces on InAs(001), and has no native oxide, interlayer, hydrogen or fixed charge. Both of the channel's faces end in In. The insulator has just enough extra anions to take the electrons of the faces' cut bonds. The insulator was melted and quenched between the faces by the learned potential PET-MAD, with every mass set to 25 u, under restraints that keep the channel whole, its back bonds free of anions, the anions apart and the film unpolarised. Then r²SCAN relaxed it for up to about eight steps at one k-point, with the channel's inner planes held, and lined up the two sides by the potentials at their atoms. The insulator's edges are medians over 5 cells of the glass alone, which PET-MAD quenched and r²SCAN relaxed. They are from PBE0 with 1/ε∞ of exact exchange, in one snapshot of PET-MAD's zero-point and 300 K vibrations. The channel's edges are HSE06's at r²SCAN's lattice, with the valence edge raised as spin–orbit coupling raises r²SCAN's. The code is our DFT code, but for the channel's lattice and spin–orbit shift and the glass's ε∞, which are VASP's.", "check_against_measurements": {"summary": "This method failed its check, against internal photoemission from one group on 12 channels and photoemission from seven groups on silicon. Between channels, a change in the insulator's conduction edge over the channel's valence edge was 0.68 eV off (root mean square), where 0.5 was allowed and predicting no change gives 0.70. A change of insulator was 0.69 eV off for electrons, against 0.64, and 0.87 for holes, against 0.92. Without silica, both were about twice as far off as predicting no change. Against internal photoemission, the conduction edges of insulators other than silica lay 0.5 eV too low on silicon, on average, and 0.5 eV too high on germanium. Barriers for holes were 0.7 eV too high on average, and Al₂O₃'s and HfO₂'s on silicon 0.9 to 2.3 eV too high. Nine of the alloy channels weren't compared, SiGe among them. The channel's gap, which the barrier for electrons subtracts, is unchecked, as are the density, the permittivity and the bonds.", "properties": {}}, "caveats": ["The potential feels no long-range field, and it sets where the ions near the interface end up, and so the interface's dipole. Melting eight pairs again in r²SCAN moved their mean barriers by up to 0.7 eV, and the standard errors leave that out.", "A stack has a gap if r²SCAN gives it over 0.3 eV at its one k-point. The others are averaged in, and the mean is unsound if they are the majority.", "By our own rule, a cell is partly crystallised if its cations' strongest Bragg peak is over half a perfect crystal's. Glassy ones have 0.15 to 0.4 of it, and some lie between.", "The hybrid's gaps of these glasses can miss those of real films by about 2 eV either way. Silica's is 9.9 eV against a measured 8.9 (Afanas'ev and Stesmans, 2000)."], "this_stack": {"electron_barrier_ev": 3.322, "hole_barrier_ev": 2.87, "r2scan_gap_at_one_k_point_ev": 0.86}, "mean_of_all_stacks": {"electron_barrier_ev": 4.072, "hole_barrier_ev": 2.12, "percent_with_a_gap": 50.0}, "partly_crystallised": false, "strongest_bragg_peak_of_the_cations": 0.179, "mean_atom_of_the_channel_faces": {"bonds_to_insulator_anions": 2.0, "bonds_to_insulator_cations": 0.438, "bonds_along_the_face": 0.0, "share_with_under_four_bonds": 0.188}, "largest_force_left_ev_angstrom": 0.111, "quench_ps": 13.8, "structure_from_learned_potential": {"lattice_angstrom": [[12.219, 0.0, 0.0], [0.0, 12.219, 0.0], [0.0, 0.0, 34.849]], "sites_fractional": [["In", 0.007, 0.9685, 0.4355], ["In", 0.244, 0.3109, 0.4351], ["In", 0.022, 0.5441, 0.4263], ["In", 0.2577, 0.7558, 0.4405], ["In", 0.4749, 0.9685, 0.4213], ["In", 0.7421, 0.2162, 0.4395], ["In", 0.5201, 0.4989, 0.4257], ["In", 0.8346, 0.7635, 0.5052], ["As", 0.1271, 0.4007, 0.3844], ["As", 0.3641, 0.1423, 0.3948], ["As", 0.1333, 0.8615, 0.3898], ["As", 0.3914, 0.6418, 0.3936], ["As", 0.646, 0.3599, 0.3905], ["As", 0.8939, 0.1238, 0.397], ["As", 0.6454, 0.865, 0.3988], ["As", 0.8626, 0.6581, 0.3977], ["In", 0.0017, 0.2531, 0.3495], ["In", 0.2529, 0.0057, 0.3502], ["In", 0.9945, 0.7449, 0.3484], ["In", 0.2695, 0.5186, 0.3475], ["In", 0.4993, 0.2471, 0.3494], ["In", 0.7507, 0.9999, 0.3525], ["In", 0.5178, 0.766, 0.3493], ["In", 0.7686, 0.5131, 0.3515], ["As", 0.125, 0.125, 0.3068], ["As", 0.375, 0.375, 0.3068], ["As", 0.125, 0.625, 0.3068], ["As", 0.375, 0.875, 0.3068], ["As", 0.625, 0.125, 0.3068], ["As", 0.875, 0.375, 0.3068], ["As", 0.625, 0.625, 0.3068], ["As", 0.875, 0.875, 0.3068], ["In", 0.0, 0.0, 0.263], ["In", 0.25, 0.25, 0.263], ["In", 0.0, 0.5, 0.263], ["In", 0.25, 0.75, 0.263], ["In", 0.5, 0.0, 0.263], ["In", 0.75, 0.25, 0.263], ["In", 0.5, 0.5, 0.263], ["In", 0.75, 0.75, 0.263], ["As", 0.125, 0.375, 0.2191], ["As", 0.375, 0.125, 0.2191], ["As", 0.125, 0.875, 0.2191], ["As", 0.375, 0.625, 0.2191], ["As", 0.625, 0.375, 0.2191], ["As", 0.875, 0.125, 0.2191], ["As", 0.625, 0.875, 0.2191], ["As", 0.875, 0.625, 0.2191], ["In", 0.0, 0.25, 0.1753], ["In", 0.25, 0.0, 0.1753], ["In", 0.0, 0.75, 0.1753], ["In", 0.25, 0.5, 0.1753], ["In", 0.5, 0.25, 0.1753], ["In", 0.75, 0.0, 0.1753], ["In", 0.5, 0.75, 0.1753], ["In", 0.75, 0.5, 0.1753], ["As", 0.125, 0.125, 0.1315], ["As", 0.375, 0.375, 0.1315], ["As", 0.125, 0.625, 0.1315], ["As", 0.375, 0.875, 0.1315], ["As", 0.625, 0.125, 0.1315], ["As", 0.875, 0.375, 0.1315], ["As", 0.625, 0.625, 0.1315], ["As", 0.875, 0.875, 0.1315], ["In", 0.994, 0.0148, 0.0861], ["In", 0.2454, 0.2546, 0.0872], ["In", 0.9988, 0.5027, 0.0897], ["In", 0.2454, 0.7592, 0.0851], ["In", 0.4935, 0.0029, 0.0891], ["In", 0.7539, 0.2499, 0.0881], ["In", 0.4858, 0.5114, 0.0894], ["In", 0.7463, 0.7564, 0.0885], ["As", 0.1346, 0.4012, 0.0425], ["As", 0.3616, 0.1184, 0.043], ["As", 0.1089, 0.8817, 0.043], ["As", 0.3687, 0.6291, 0.0408], ["As", 0.6168, 0.3813, 0.0505], ["As", 0.8893, 0.1558, 0.0401], ["As", 0.6234, 0.8878, 0.0448], ["As", 0.8707, 0.6236, 0.0467], ["In", 0.9893, 0.3341, 0.9934], ["In", 0.2263, 0.0, 0.9963], ["In", 0.9656, 0.7474, 0.9964], ["In", 0.2217, 0.5404, 0.9887], ["In", 0.5191, 0.2292, 0.0132], ["In", 0.7678, 0.007, 0.0069], ["In", 0.5352, 0.7246, 0.008], ["In", 0.7235, 0.5197, 0.0073], ["Si", 0.1468, 0.7175, 0.9459], ["O", 0.9555, 0.2315, 0.7168], ["O", 0.9134, 0.6264, 0.6376], ["N", 0.8664, 0.6444, 0.8724], ["O", 0.2979, 0.7942, 0.5933], ["Si", 0.677, 0.1261, 0.9367], ["N", 0.5542, 0.2317, 0.5169], ["Si", 0.4047, 0.1231, 0.6993], ["N", 0.6333, 0.2935, 0.6354], ["Si", 0.5861, 0.9863, 0.5901], ["O", 0.7793, 0.6086, 0.4804], ["N", 0.8574, 0.2536, 0.6433], ["Si", 0.2399, 0.1427, 0.9095], ["Si", 0.6424, 0.6353, 0.7918], ["O", 0.4558, 0.0034, 0.6907], ["N", 0.5673, 0.725, 0.8194], ["O", 0.141, 0.5899, 0.8267], ["N", 0.9815, 0.7438, 0.8045], ["Si", 0.7415, 0.1946, 0.7989], ["Si", 0.4189, 0.2343, 0.8496], ["Si", 0.6913, 0.3671, 0.7455], ["Si", 0.1217, 0.6852, 0.7961], ["Si", 0.7919, 0.1094, 0.5631], ["N", 0.2472, 0.6286, 0.9339], ["Si", 0.5362, 0.192, 0.6332], ["O", 0.9817, 0.8779, 0.6319], ["O", 0.1747, 0.8532, 0.9369], ["Si", 0.7609, 0.323, 0.6151], ["Si", 0.055, 0.381, 0.5034], ["N", 0.9667, 0.6531, 0.509], ["O", 0.8797, 0.0874, 0.6801], ["O", 0.8164, 0.8751, 0.7568], ["Si", 0.0351, 0.5777, 0.6399], ["Si", 0.1477, 0.9202, 0.7124], ["N", 0.7731, 0.0334, 0.9443], ["Si", 0.5239, 0.6135, 0.8514], ["Si", 0.5993, 0.0968, 0.5116], ["N", 0.4379, 0.983, 0.58], ["Si", 0.8425, 0.4113, 0.8053], ["Si", 0.0995, 0.6227, 0.5134], ["Si", 0.0078, 0.1177, 0.7], ["O", 0.1523, 0.7088, 0.5458], ["O", 0.8434, 0.8378, 0.9099], ["N", 0.4617, 0.0537, 0.4999], ["O", 0.6346, 0.4303, 0.9496], ["Si", 0.7882, 0.5809, 0.6428], ["N", 0.1853, 0.1944, 0.7618], ["N", 0.5396, 0.3206, 0.8586], ["Si", 0.5777, 0.9721, 0.6765], ["O", 0.6365, 0.425, 0.5498], ["Si", 0.9323, 0.9104, 0.5891], ["O", 0.4728, 0.1214, 0.8326], ["N", 0.5809, 0.1154, 0.9001], ["N", 0.494, 0.2168, 0.6803], ["Si", 0.5808, 0.066, 0.8537], ["O", 0.1112, 0.0986, 0.5336], ["N", 0.5698, 0.527, 0.8125], ["Si", 0.2097, 0.6928, 0.5869], ["Si", 0.0562, 0.852, 0.8291], ["Si", 0.7982, 0.5754, 0.7335], ["O", 0.4059, 0.8655, 0.7974], ["Si", 0.4067, 0.4085, 0.49], ["N", 0.6845, 0.0798, 0.4737], ["Si", 0.7303, 0.5122, 0.565], ["Si", 0.8624, 0.7586, 0.7697], ["Si", 0.081, 0.469, 0.8314], ["O", 0.8456, 0.0613, 0.5234], ["N", 0.7171, 0.7029, 0.6337], ["N", 0.6619, 0.6257, 0.743], ["O", 0.0851, 0.4265, 0.8751], ["Si", 0.3376, 0.981, 0.4908], ["O", 0.1417, 0.6977, 0.9932], ["Si", 0.3453, 0.3066, 0.5702], ["Si", 0.3597, 0.1051, 0.5835], ["Si", 0.8847, 0.5447, 0.4978], ["O", 0.6404, 0.867, 0.5898], ["N", 0.1735, 0.03, 0.885], ["O", 0.2611, 0.0236, 0.8096], ["Si", 0.7316, 0.7652, 0.5889], ["O", 0.9667, 0.2976, 0.5257], ["Si", 0.6196, 0.5526, 0.7038], ["N", 0.9679, 0.4506, 0.4731], ["Si", 0.1932, 0.0692, 0.6488], ["O", 0.5714, 0.9369, 0.845], ["O", 0.6751, 0.9847, 0.7073], ["O", 0.2466, 0.0684, 0.605], ["O", 0.3466, 0.1897, 0.8864], ["N", 0.6524, 0.0657, 0.557], ["O", 0.2603, 0.0906, 0.4795], ["N", 0.7219, 0.2705, 0.7098], ["O", 0.5674, 0.8441, 0.6663], ["Si", 0.3878, 0.5332, 0.5647], ["Si", 0.8387, 0.2252, 0.6922], ["Si", 0.8961, 0.6313, 0.8258], ["Si", 0.6194, 0.3566, 0.5103], ["N", 0.3191, 0.187, 0.542], ["Si", 0.5408, 0.6377, 0.5762], ["O", 0.267, 0.0939, 0.9512], ["O", 0.2302, 0.348, 0.5876], ["Si", 0.1595, 0.3841, 0.9117], ["N", 0.3807, 0.4115, 0.5395], ["Si", 0.7773, 0.984, 0.4905], ["O", 0.814, 0.4695, 0.914], ["Si", 0.8419, 0.3346, 0.5334], ["N", 0.6918, 0.1523, 0.8421], ["Si", 0.641, 0.2334, 0.8791], ["O", 0.5433, 0.6236, 0.6751], ["Si", 0.6157, 0.3994, 0.8249], ["O", 0.7118, 0.8801, 0.5075], ["N", 0.2442, 0.9476, 0.746], ["O", 0.8262, 0.3749, 0.9787], ["Si", 0.3356, 0.8968, 0.5694], ["O", 0.1249, 0.7147, 0.6256], ["N", 0.627, 0.5834, 0.8894], ["O", 0.1589, 0.6413, 0.471], ["O", 0.0533, 0.9834, 0.8201], ["N", 0.2631, 0.9366, 0.5322], ["N", 0.5398, 0.4346, 0.4817], ["O", 0.1604, 0.25, 0.9129], ["Si", 0.6033, 0.3071, 0.6848], ["O", 0.5075, 0.7235, 0.6097], ["N", 0.7895, 0.2544, 0.5703], ["N", 0.762, 0.4698, 0.6114], ["Si", 0.0969, 0.9263, 0.9075], ["O", 0.3348, 0.4617, 0.4564], ["N", 0.84, 0.4735, 0.5383], ["Si", 0.4266, 0.1866, 0.5062], ["O", 0.4439, 0.6403, 0.5424], ["N", 0.631, 0.6314, 0.9726], ["N", 0.1195, 0.4839, 0.5309], ["Si", 0.28, 0.8935, 0.7907], ["N", 0.3977, 0.6085, 0.8671], ["Si", 0.1623, 0.4656, 0.5787], ["O", 0.3305, 0.2838, 0.8186], ["O", 0.7472, 0.3171, 0.4963], ["Si", 0.8694, 0.9357, 0.9415], ["O", 0.0461, 0.9181, 0.5637], ["Si", 0.1952, 0.1734, 0.5096], ["N", 0.0675, 0.4836, 0.6109], ["O", 0.3855, 0.1223, 0.745], ["N", 0.8785, 0.0482, 0.5979], ["N", 0.6488, 0.3097, 0.7869], ["N", 0.3602, 0.8859, 0.4583], ["Si", 0.9254, 0.1292, 0.6344], ["O", 0.1413, 0.1908, 0.8357], ["N", 0.1818, 0.9348, 0.6633], ["N", 0.6764, 0.6467, 0.5628], ["N", 0.9055, 0.6707, 0.7331], ["N", 0.8487, 0.8146, 0.5715], ["Si", 0.0904, 0.8311, 0.652], ["O", 0.0665, 0.5819, 0.6851], ["N", 0.0621, 0.1261, 0.6527], ["O", 0.2818, 0.4344, 0.9054], ["N", 0.5868, 0.0546, 0.6333], ["O", 0.8545, 0.2776, 0.8036], ["O", 0.8663, 0.9222, 0.4637], ["N", 0.0092, 0.7008, 0.9371], ["Si", 0.7137, 0.973, 0.7537], ["N", 0.8008, 0.4515, 0.7581], ["N", 0.2664, 0.5662, 0.5854], ["Si", 0.0399, 0.6724, 0.7178], ["Si", 0.2027, 0.2665, 0.8021], ["N", 0.4289, 0.2167, 0.6001], ["N", 0.1521, 0.2867, 0.488], ["N", 0.7265, 0.2553, 0.9173], ["O", 0.6213, 0.1453, 0.979], ["N", 0.9506, 0.5018, 0.815], ["O", 0.284, 0.1281, 0.6765], ["Si", 0.2647, 0.0882, 0.7613], ["N", 0.0811, 0.798, 0.7003], ["O", 0.4921, 0.5213, 0.5942], ["O", 0.4484, 0.5375, 0.9379], ["Si", 0.7608, 0.541, 0.8794], ["O", 0.1255, 0.6455, 0.7525], ["Si", 0.5392, 0.8575, 0.809], ["O", 0.1016, 0.418, 0.9526], ["Si", 0.3438, 0.5592, 0.9072], ["Si", 0.1168, 0.9646, 0.5283], ["Si", 0.754, 0.3747, 0.939], ["O", 0.0876, 0.9263, 0.4864], ["N", 0.7559, 0.0915, 0.7688], ["Si", 0.1499, 0.0614, 0.8386], ["N", 0.757, 0.5409, 0.6875], ["O", 0.6098, 0.9036, 0.7727], ["Si", 0.9351, 0.7452, 0.8999], ["N", 0.7492, 0.4445, 0.8414], ["N", 0.0381, 0.8293, 0.8756], ["Si", 0.5842, 0.7252, 0.6484], ["N", 0.7866, 0.6694, 0.7979], ["O", 0.9938, 0.9837, 0.9286], ["Si", 0.5803, 0.5519, 0.9363], ["N", 0.5853, 0.42, 0.7142], ["N", 0.1803, 0.8075, 0.8074], ["N", 0.8765, 0.8859, 0.9866], ["O", 0.3812, 0.2765, 0.4766], ["O", 0.1411, 0.3844, 0.8028], ["O", 0.0545, 0.0151, 0.7225]]}, "structure_after_r2scan": {"lattice_angstrom": [[12.219, 0.0, 0.0], [0.0, 12.219, 0.0], [0.0, 0.0, 34.849]], "sites_fractional": [["In", 0.9994, 0.9535, 0.4364], ["In", 0.2338, 0.2949, 0.4358], ["In", 0.0167, 0.5319, 0.429], ["In", 0.248, 0.7378, 0.4416], ["In", 0.469, 0.9575, 0.4248], ["In", 0.7334, 0.1988, 0.4402], ["In", 0.5202, 0.4878, 0.4283], ["In", 0.8234, 0.7428, 0.5067], ["As", 0.1208, 0.3927, 0.3853], ["As", 0.3614, 0.1336, 0.3965], ["As", 0.1303, 0.8525, 0.3904], ["As", 0.3881, 0.6288, 0.3957], ["As", 0.6456, 0.3518, 0.3919], ["As", 0.8901, 0.1131, 0.3981], ["As", 0.6383, 0.8569, 0.3995], ["As", 0.861, 0.6503, 0.3997], ["In", 0.9953, 0.2468, 0.3501], ["In", 0.2487, 0.0005, 0.351], ["In", 0.9888, 0.7391, 0.349], ["In", 0.2635, 0.5115, 0.3485], ["In", 0.4949, 0.2431, 0.3504], ["In", 0.7441, 0.9929, 0.3529], ["In", 0.5101, 0.7589, 0.3502], ["In", 0.7659, 0.5099, 0.3524], ["As", 0.125, 0.125, 0.3068], ["As", 0.375, 0.375, 0.3068], ["As", 0.125, 0.625, 0.3068], ["As", 0.375, 0.875, 0.3068], ["As", 0.625, 0.125, 0.3068], ["As", 0.875, 0.375, 0.3068], ["As", 0.625, 0.625, 0.3068], ["As", 0.875, 0.875, 0.3068], ["In", 0.0, 0.0, 0.263], ["In", 0.25, 0.25, 0.263], ["In", 0.0, 0.5, 0.263], ["In", 0.25, 0.75, 0.263], ["In", 0.5, 0.0, 0.263], ["In", 0.75, 0.25, 0.263], ["In", 0.5, 0.5, 0.263], ["In", 0.75, 0.75, 0.263], ["As", 0.125, 0.375, 0.2191], ["As", 0.375, 0.125, 0.2191], ["As", 0.125, 0.875, 0.2191], ["As", 0.375, 0.625, 0.2191], ["As", 0.625, 0.375, 0.2191], ["As", 0.875, 0.125, 0.2191], ["As", 0.625, 0.875, 0.2191], ["As", 0.875, 0.625, 0.2191], ["In", 0.0, 0.25, 0.1753], ["In", 0.25, 0.0, 0.1753], ["In", 0.0, 0.75, 0.1753], ["In", 0.25, 0.5, 0.1753], ["In", 0.5, 0.25, 0.1753], ["In", 0.75, 0.0, 0.1753], ["In", 0.5, 0.75, 0.1753], ["In", 0.75, 0.5, 0.1753], ["As", 0.125, 0.125, 0.1315], ["As", 0.375, 0.375, 0.1315], ["As", 0.125, 0.625, 0.1315], ["As", 0.375, 0.875, 0.1315], ["As", 0.625, 0.125, 0.1315], ["As", 0.875, 0.375, 0.1315], ["As", 0.625, 0.625, 0.1315], ["As", 0.875, 0.875, 0.1315], ["In", 0.9982, 0.0094, 0.0857], ["In", 0.2465, 0.2529, 0.0876], ["In", 0.0019, 0.4984, 0.0892], ["In", 0.2456, 0.7579, 0.0851], ["In", 0.4943, 0.0017, 0.0885], ["In", 0.7546, 0.2479, 0.0879], ["In", 0.4866, 0.5104, 0.0889], ["In", 0.746, 0.7543, 0.0881], ["As", 0.1287, 0.387, 0.042], ["As", 0.3628, 0.1202, 0.0428], ["As", 0.105, 0.8706, 0.0424], ["As", 0.3639, 0.6237, 0.0406], ["As", 0.6138, 0.3745, 0.0509], ["As", 0.8867, 0.147, 0.0401], ["As", 0.6175, 0.8782, 0.0444], ["As", 0.8639, 0.6123, 0.048], ["In", 0.9803, 0.3141, 0.9929], ["In", 0.2234, 0.9995, 0.0013], ["In", 0.9569, 0.7306, 0.9965], ["In", 0.2152, 0.5257, 0.991], ["In", 0.5166, 0.2311, 0.0093], ["In", 0.7651, 0.995, 0.0082], ["In", 0.5323, 0.7137, 0.0063], ["In", 0.7223, 0.5062, 0.0065], ["Si", 0.1341, 0.6943, 0.946], ["O", 0.9384, 0.2033, 0.7183], ["O", 0.8986, 0.6019, 0.6382], ["N", 0.8503, 0.6207, 0.8733], ["O", 0.2818, 0.7713, 0.595], ["Si", 0.6659, 0.104, 0.9376], ["N", 0.5416, 0.2109, 0.5182], ["Si", 0.3889, 0.0982, 0.7002], ["N", 0.6189, 0.2683, 0.6364], ["Si", 0.5729, 0.9634, 0.5908], ["O", 0.7677, 0.5883, 0.4815], ["N", 0.8412, 0.2279, 0.6447], ["Si", 0.225, 0.1196, 0.9096], ["Si", 0.6264, 0.6102, 0.7928], ["O", 0.4401, 0.9786, 0.6916], ["N", 0.5513, 0.6998, 0.8205], ["O", 0.1253, 0.5656, 0.8276], ["N", 0.9652, 0.7187, 0.8052], ["Si", 0.7264, 0.1685, 0.8], ["Si", 0.4039, 0.21, 0.8498], ["Si", 0.6768, 0.3404, 0.7464], ["Si", 0.1055, 0.6602, 0.7968], ["Si", 0.7793, 0.0866, 0.5637], ["N", 0.2357, 0.6046, 0.9359], ["Si", 0.5213, 0.1671, 0.6339], ["O", 0.9666, 0.853, 0.6326], ["O", 0.1619, 0.8265, 0.9356], ["Si", 0.7467, 0.2989, 0.6161], ["Si", 0.0421, 0.3594, 0.5036], ["N", 0.9536, 0.6309, 0.5117], ["O", 0.8645, 0.0609, 0.6807], ["O", 0.7995, 0.8488, 0.758], ["Si", 0.0206, 0.554, 0.6404], ["Si", 0.133, 0.8942, 0.7129], ["N", 0.7627, 0.0124, 0.9455], ["Si", 0.5079, 0.5881, 0.8524], ["Si", 0.5872, 0.0764, 0.5123], ["N", 0.4248, 0.959, 0.5807], ["Si", 0.8274, 0.3853, 0.8064], ["Si", 0.0867, 0.6, 0.5148], ["Si", 0.9926, 0.0915, 0.7008], ["O", 0.1407, 0.6849, 0.5472], ["O", 0.8294, 0.8122, 0.9128], ["N", 0.4493, 0.0338, 0.5009], ["O", 0.6183, 0.4059, 0.9515], ["Si", 0.7737, 0.5568, 0.644], ["N", 0.1694, 0.168, 0.7623], ["N", 0.5246, 0.2954, 0.8593], ["Si", 0.5621, 0.9477, 0.6773], ["O", 0.6234, 0.4015, 0.5513], ["Si", 0.9191, 0.8867, 0.5898], ["O", 0.4575, 0.0955, 0.834], ["N", 0.5683, 0.0901, 0.9016], ["N", 0.478, 0.192, 0.6809], ["Si", 0.5654, 0.0405, 0.8551], ["O", 0.0986, 0.0757, 0.5336], ["N", 0.5544, 0.5019, 0.8139], ["Si", 0.1966, 0.6676, 0.5883], ["Si", 0.0398, 0.8278, 0.8296], ["Si", 0.7831, 0.5488, 0.7347], ["O", 0.3903, 0.8407, 0.7988], ["Si", 0.3939, 0.3891, 0.491], ["N", 0.6729, 0.0616, 0.4743], ["Si", 0.7169, 0.4888, 0.5662], ["Si", 0.8458, 0.7321, 0.7705], ["Si", 0.0661, 0.4442, 0.8317], ["O", 0.8335, 0.0419, 0.5237], ["N", 0.703, 0.6792, 0.635], ["N", 0.6466, 0.5986, 0.7442], ["O", 0.0711, 0.4017, 0.8754], ["Si", 0.3256, 0.9601, 0.4917], ["O", 0.13, 0.6794, 0.9938], ["Si", 0.3309, 0.2825, 0.5711], ["Si", 0.3449, 0.0802, 0.5836], ["Si", 0.8719, 0.5229, 0.4991], ["O", 0.6274, 0.8438, 0.591], ["N", 0.1594, 0.006, 0.8854], ["O", 0.2459, 0.9983, 0.8102], ["Si", 0.7181, 0.7418, 0.5901], ["O", 0.9538, 0.2768, 0.5262], ["Si", 0.6046, 0.5271, 0.7047], ["N", 0.9559, 0.4314, 0.4737], ["Si", 0.1784, 0.044, 0.6493], ["O", 0.5547, 0.9113, 0.8464], ["O", 0.6584, 0.96, 0.7085], ["O", 0.2323, 0.0453, 0.6057], ["O", 0.332, 0.1676, 0.8869], ["N", 0.6399, 0.0433, 0.5578], ["O", 0.2476, 0.0686, 0.4797], ["N", 0.7058, 0.243, 0.7109], ["O", 0.552, 0.819, 0.668], ["Si", 0.374, 0.5093, 0.5662], ["Si", 0.8226, 0.1972, 0.6932], ["Si", 0.8802, 0.6057, 0.8268], ["Si", 0.6064, 0.335, 0.5115], ["N", 0.3044, 0.1643, 0.5424], ["Si", 0.5271, 0.6146, 0.5773], ["O", 0.2532, 0.0744, 0.9517], ["O", 0.2158, 0.3232, 0.5885], ["Si", 0.1439, 0.3596, 0.9122], ["N", 0.3678, 0.3882, 0.541], ["Si", 0.7666, 0.9657, 0.4901], ["O", 0.7967, 0.4484, 0.9156], ["Si", 0.8291, 0.3124, 0.5345], ["N", 0.6763, 0.1262, 0.8432], ["Si", 0.6259, 0.209, 0.8799], ["O", 0.5292, 0.5993, 0.6761], ["Si", 0.601, 0.3744, 0.8258], ["O", 0.7021, 0.8608, 0.507], ["N", 0.2295, 0.9218, 0.7465], ["O", 0.8122, 0.3548, 0.9799], ["Si", 0.324, 0.8707, 0.5701], ["O", 0.1089, 0.6886, 0.6265], ["N", 0.6105, 0.557, 0.8903], ["O", 0.1446, 0.6219, 0.4722], ["O", 0.038, 0.959, 0.8205], ["N", 0.2511, 0.9155, 0.5335], ["N", 0.5275, 0.4139, 0.483], ["O", 0.1443, 0.2256, 0.9134], ["Si", 0.5881, 0.2813, 0.6857], ["O", 0.4938, 0.7005, 0.6107], ["N", 0.7779, 0.2314, 0.5715], ["N", 0.7477, 0.4457, 0.6126], ["Si", 0.0833, 0.9014, 0.9077], ["O", 0.3184, 0.4444, 0.4593], ["N", 0.8269, 0.4513, 0.5395], ["Si", 0.414, 0.1667, 0.5073], ["O", 0.4298, 0.6167, 0.5437], ["N", 0.6211, 0.6097, 0.9726], ["N", 0.1066, 0.4612, 0.5319], ["Si", 0.2646, 0.8681, 0.7912], ["N", 0.383, 0.5833, 0.8688], ["Si", 0.1485, 0.4414, 0.5797], ["O", 0.3154, 0.2577, 0.8187], ["O", 0.7343, 0.2958, 0.4977], ["Si", 0.8581, 0.9135, 0.9426], ["O", 0.0337, 0.896, 0.5649], ["Si", 0.1816, 0.1513, 0.5094], ["N", 0.0547, 0.4586, 0.6121], ["O", 0.3703, 0.097, 0.746], ["N", 0.8648, 0.0242, 0.5984], ["N", 0.6343, 0.2841, 0.7881], ["N", 0.353, 0.8656, 0.4596], ["Si", 0.9108, 0.1049, 0.6352], ["O", 0.1261, 0.1662, 0.8359], ["N", 0.1665, 0.9095, 0.6637], ["N", 0.6628, 0.6231, 0.5643], ["N", 0.8899, 0.6448, 0.7342], ["N", 0.8348, 0.7912, 0.5722], ["Si", 0.0751, 0.8062, 0.6527], ["O", 0.0499, 0.5564, 0.6857], ["N", 0.0471, 0.1009, 0.6539], ["O", 0.2669, 0.4095, 0.9073], ["N", 0.5725, 0.0297, 0.6344], ["O", 0.8388, 0.2515, 0.8054], ["O", 0.8571, 0.9068, 0.4633], ["N", 0.9963, 0.6761, 0.9378], ["Si", 0.6978, 0.9473, 0.7547], ["N", 0.7859, 0.4249, 0.7593], ["N", 0.2532, 0.5415, 0.5873], ["Si", 0.0239, 0.6468, 0.7183], ["Si", 0.1873, 0.2415, 0.8022], ["N", 0.4144, 0.1916, 0.6006], ["N", 0.1381, 0.2645, 0.4879], ["N", 0.7115, 0.2333, 0.9181], ["O", 0.6141, 0.1273, 0.9804], ["N", 0.9351, 0.4762, 0.8162], ["O", 0.2677, 0.1017, 0.6779], ["Si", 0.2493, 0.0625, 0.7619], ["N", 0.0656, 0.7722, 0.7009], ["O", 0.4785, 0.4989, 0.5957], ["O", 0.4339, 0.5121, 0.94], ["Si", 0.7448, 0.517, 0.8802], ["O", 0.1088, 0.6195, 0.7533], ["Si", 0.5234, 0.8325, 0.8101], ["O", 0.0853, 0.3938, 0.9527], ["Si", 0.3296, 0.5336, 0.9088], ["Si", 0.1045, 0.9415, 0.529], ["Si", 0.7385, 0.3523, 0.9403], ["O", 0.0755, 0.9007, 0.4874], ["N", 0.7406, 0.0656, 0.7701], ["Si", 0.1345, 0.0369, 0.8389], ["N", 0.7418, 0.5164, 0.6885], ["O", 0.5939, 0.8787, 0.7739], ["Si", 0.9207, 0.721, 0.9009], ["N", 0.7341, 0.4187, 0.8427], ["N", 0.0207, 0.8059, 0.8759], ["Si", 0.5703, 0.7013, 0.6495], ["N", 0.7705, 0.6436, 0.7988], ["O", 0.9821, 0.9594, 0.9295], ["Si", 0.5657, 0.5278, 0.9373], ["N", 0.5714, 0.3942, 0.7151], ["N", 0.164, 0.7828, 0.808], ["N", 0.8681, 0.8692, 0.9885], ["O", 0.3689, 0.2572, 0.4781], ["O", 0.1265, 0.3598, 0.8032], ["O", 0.04, 0.9892, 0.7233]]}, "definitions": "The barrier for holes is the channel's valence edge less the insulator's, and that for electrons is the insulator's conduction edge less the channel's. By our own rule, the glass's valence edge passes over one filled level for every 20 anions, which in oxides usually puts it 0.2 to 0.7 eV under the highest, and with nitrogen can put it further. Its conduction edge passes over up to as many empty levels that are spread over fewer than ten atoms.", "run_times": ["r²SCAN and HSE06 on the channel's crystal in our DFT code (8 atoms): 52 s on 16 vCPUs (AMD EPYC).", "melt, quench and vibrations of the glass with PET-MAD, 6 runs (125 atoms): 1,807 to 3,124 s each on 4 vCPUs (AMD EPYC).", "r²SCAN relaxation of the glass in our DFT code, 5 runs (125 atoms): 89 to 434 s each on 16 vCPUs (AMD EPYC).", "levels of the glass in our DFT code, once with HSE06 and twice with dielectric-dependent PBE0, 5 runs (125 atoms): 281 to 481 s each on 16 vCPUs (AMD EPYC, Intel Xeon).", "r²SCAN relaxation of the glass in our DFT code, with no result: 279 s on 16 vCPUs (AMD EPYC).", "melt and quench of the insulator on the channel with PET-MAD, 10 runs (285 atoms): 1,287 to 1,804 s each on 16 vCPUs (AMD EPYC).", "r²SCAN relaxation of the stack in our DFT code, 10 runs (285 atoms): 273 to 1,124 s each on 16 vCPUs (AMD EPYC, Intel Xeon)."]}